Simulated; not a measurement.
{"formula": "Zr3AuP", "space_group": "Cmcm", "property": "optical response and colour of a metal", "method": {"name": "r²SCAN", "program": "dft", "known_error": "In our tests on 21 metals, its reflectance near 633 nm missed the measured one by 4 percentage points in the median, but by 19 to 28 in copper, TiN and AuAl₂, and in an earlier test by 38 in VN."}, "notes": ["The spectrum is that of independent particles, without local fields or spin–orbit coupling. The free electrons' damping isn't calculated, but taken as 0.1 eV. The transitions between bands are smeared by 0.1 eV, and their lifetimes, which would smooth peaks and dips, are left out.", "A reflectance is a flat surface's at normal incidence, and the colour is that of its mirror reflection in daylight. They and ε are means over polarisations. The film is free-standing and has that mean ε, and the sunlight is AM1.5G. The sphere is far smaller than the wavelength, and a value for a range is a mean over photon energy.", "r²SCAN puts the filled d bands of Au too high, so any transitions from them begin too low, in a true metal by some tenths of an eV.", "The lowest plasmon is taken as the first energy at which ε₁ rises through zero with an ε₂ under 2, or under 5 if that zero is sharp. The strongest peak of energy loss can lie far higher. Over 8 eV ε₁ often grazes zero, so the plasmon can be many eV wide, and another zero could have counted. Its energy hasn't been tested against measurement."], "structure": {"cell": {"a": 3.688, "b": 11.586, "c": 9.654}, "sites": [["Zr", "4c", 0, 0.0631, 0.25], ["Zr", "8f", 0, 0.3576, 0.0616], ["Au", "4c", 0, 0.7497, 0.25], ["P", "4a", 0, 0, 0]], "relaxed_in": "r²SCAN", "starting_structure": "a calculated one from the Open Quantum Materials Database"}, "values": {"unscreened_plasma_energy_of_free_electrons_eV": 2.99, "least_unscreened_plasma_energy_over_polarisations_eV": 2.3, "polarisation_of_plasmon_and_onset": "along a", "lowest_plasmon_eV": 16.39, "interband_onset_eV": null, "reflectance_percent": {"450 nm": 42, "550 nm": 50, "633 nm": 58, "650 nm": 59}, "permittivity_at_633_nm": {"ε1": -5.6, "ε2": 17}, "interband_ε2": {"0.5 eV": 46, "0.75 eV": 40, "1 eV": 36, "1.25 eV": 34, "1.5 eV": 30, "2 eV": 16, "3 eV": 9.5, "5 eV": 8.2}, "plasmonic_quality_−ε1/ε2_at_633_nm": 0.33, "colour_CIELAB": {"L*": 77, "a*": 3, "b*": 9, "C*": 9}, "sunlight_absorbed_by_an_opaque_piece_percent": 44, "daylight_through_a_10_nm_film_percent": 31, "width_of_hyperbolic_range_eV": 0.0, "absorption_of_a_small_sphere_in_water_um2_per_um3": {"400 to 700 nm": 20, "700 to 1350 nm": 4.5}, "mean_interband_ε2_from_800_to_2500_nm": 37}, "ground_state": {"method": "r²SCAN", "program": "dft", "energy_above_hull_meV_per_atom": 57, "magnetic_order": "none"}, "notes_on_the_results": {"notes": ["The free electrons' plasma energy is 2.99 eV (3.9 along a, 2.5 along b and 2.3 along c). The plasmon is given for light polarised along a, where the crystal conducts best. That polarisation's ε₁ first rises through zero at 2.80 eV, but with an ε₂ of 10 that is too damped to count as a plasmon. The lowest zero that is sharp, or has little loss, is the plasmon at 16.39 eV.", "Up to 8 eV, the mean ε₂ of the transitions between bands has a local peak of 12 at 4.0 eV. For light polarised along a, the ε₂ of the transitions between bands is already over 1 at 0.3 eV, the lowest energy that is looked at, so no onset is given. A clear window, in which it stays under 1 just above the plasmon, is looked for only where the plasmon lies under 5 eV.", "At 633 nm, by axis, ε is −8.6 + 20i along a, −6.4 + 15i along b and −1.7 + 16i along c. Depending on the polarisation, it reflects 63% along a, 59% along b and 52% along c, a contrast of 11 points.", "Between 0.5 and 5 eV, a small sphere of it in water absorbs with its most prominent peak at 3.16 eV, where its cross-section for each volume is 29 μm² per μm³ and ε is 0.65 + 9.2i for the polarisation that absorbs most. By 5 eV that cross-section has risen further, to 55. The sphere's plasmon needs ε₁ near −3.5 and a small ε₂.", "From 4.10 eV to 5.42 eV, ε₁ is negative for one polarisation and positive for another, and that is the widest of several such stretches. But to count as hyperbolic it has to be larger in size than ε₂ in both, and no such range is 0.05 eV wide. Within that stretch it comes nearest at 4.68 eV, where ε is −3.5 + 8.5i along a, 0.33 + 8.7i along b and 3.5 + 7.5i along c."]}, "run_times": {"this_property": ["r²SCAN single point with independent-particle optics (10 atoms, 288 k-points, 144-point k-mesh for the optics, 152 bands, k·p interpolation between the k-points): 1.8 min on 4 vCPUs (Intel Xeon)."]}}